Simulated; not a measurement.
{"formula": "Rh3Pd2", "space_group": "R-3m", "property": "relaxed structure and formation energy", "method": {"name": "r²SCAN", "program": "dft", "known_error": "On alloys and other crystals with few anions or none in our tests, it missed measured formation enthalpies by 0.05 eV per atom and volumes by 1.5% on average. Its competing phases and elements may have used any of our builds. Put on one zero, their energies agreed within 0.13 meV per atom in nine of ten, but about one magnetic run in fifty ended in another state."}, "notes": ["A learned potential took the relaxation's first steps, and DFT finished it. No distortion of lower symmetry was looked for, except any that an order of spins or orbitals brings, so the crystal may be unstable against one.", "The hull is built from a list of measured and predicted phases of these elements, in the same method. Most of those were relaxed by a learned potential and then loosely by DFT, which in a few left the potential's cell as it was.", "In our tests the cohesive energies of 22 transition metals missed by 0.4 eV per atom on average, and a compound carries its elements' errors in proportion.", "The states at the Fermi level are averaged over about 0.1 eV.", "A label such as Rh1 counts that element's sites, in the structure's order.", "The formation energy is relative to fcc Rh and fcc Pd (ferromagnetic in r²SCAN, unlike the real metal; the moments lower that metal by about 10 meV per Pd atom).", "Our list of phases has no other structure of this formula, so none was compared."], "values": {"formation_energy_eV_per_atom": 0.03, "energy_above_hull_meV_per_atom": 30, "cohesive_energy_eV_per_atom": 4.87, "band_gap_eV": 0.0, "states_at_fermi_level_per_eV_per_atom": 1.31, "unenhanced_sommerfeld_coefficient_mJ_per_K2_per_mol_of_atoms": 3.09, "density_g_per_cm3": 12.21, "volume_Å3_per_atom": 14.18, "magnetic_order": "none", "dimensions_of_bonding": 3, "is_polar": false, "nearest_neighbours_Å": {"Rh–Rh": 2.65, "Pd–Pd": 2.72}, "neighbours": {"Rh1": "12 Rh (6 at 2.65 and 6 at 2.72 Å) [cuboctahedron]", "Rh2": "9 Rh (3 at 2.65 and 6 at 2.72 Å) and 3 Pd at 2.75 Å [cuboctahedron]", "Pd": "9 Pd (6 at 2.72 and 3 at 2.79 Å) and 3 Rh at 2.75 Å [cuboctahedron]"}, "lowest_mixture_of_other_formulas": [{"formula": "Rh", "share_of_atoms": 0.6}, {"formula": "Pd", "share_of_atoms": 0.4}], "energy_above_that_mixture_meV_per_atom": 30}, "structure": {"cell": {"a": 2.717, "c": 33.276}, "sites": [["Rh", "3a", 0, 0, 0], ["Rh", "6c", 0, 0, 0.3976], ["Pd", "6c", 0, 0, 0.2013]], "relaxed_in": "r²SCAN", "before_relaxation": {"source": "a calculated one from the Alexandria database", "space_group": "R-3m", "cell": {"a": 2.745, "c": 33.601}, "sites": [["Rh", "3a", 0, 0, 0], ["Rh", "6c", 0, 0, 0.3978], ["Pd", "6c", 0, 0, 0.2012]]}}, "notes_on_the_results": {"notes": ["The relaxed crystal is itself among the listed phases, one from Alexandria.", "No lower state came from starting with parallel or opposed spins."]}, "run_times": {"relaxation_and_ground_state": ["The learned potential PET-MAD, first guess at the structure, which DFT may not use (5 atoms): 11 s on 4 vCPUs (AMD EPYC).", "r²SCAN single point, 16 runs: from 8 s (5 atoms, 578 k-points, light settings) to 24 s (5 atoms, 675 k-points, spin-polarised, light settings) on 4 vCPUs (AMD EPYC), summing to 4.1 min.", "r²SCAN single point, 3 runs (10 atoms, 392 k-points, spin-polarised, light settings): 10 to 19 s each on 16 vCPUs (AMD EPYC), summing to 46 s.", "r²SCAN relaxation (5 atoms, 675 k-points, 6 steps): 15 s on 4 vCPUs (AMD EPYC).", "r²SCAN relaxation (5 atoms, 1,568 k-points, 4 steps): 6 s on 16 vCPUs (AMD EPYC).", "r²SCAN single point with band energies (5 atoms, 675 k-points, bands at 315 k-points): 19 s on 4 vCPUs (AMD EPYC).", "Together these used 33 vCPU-minutes."]}}